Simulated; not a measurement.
{"material": "amorphous Ta₀.₈Hf₀.₂O₂.₄ on Si", "family": "amorphous insulators on silicon, germanium and other cubic channels", "design": {"channel": "Si", "host": "Ta", "guest": "Hf", "share": 0.2, "nitrogen": 0}, "what": "one cell of amorphous Ta₀.₈Hf₀.₂O₂.₄", "formula": "Hf6Ta24O72", "method": "Quenched from the melt with the learned potential PET-MAD, which also gave the vibrations, and relaxed with its cell in r²SCAN (our DFT code). The gap with vibrations is from one snapshot, so its difference from the gap at rest is noisy. A gap is at Γ. It passes over one filled level for every 20 anions, and up to as many empty ones that are spread over fewer than ten atoms. The optical permittivity is from r²SCAN in VASP.", "check_against_measurements": {"summary": "This method failed its check, against internal photoemission from one group on 12 channels and photoemission from seven groups on silicon. Between channels, a change in the insulator's conduction edge over the channel's valence edge was 0.68 eV off (root mean square), where 0.5 was allowed and predicting no change gives 0.70. A change of insulator was 0.69 eV off for electrons, against 0.64, and 0.87 for holes, against 0.92. Without silica, both were about twice as far off as predicting no change. Against internal photoemission, the conduction edges of insulators other than silica lay 0.5 eV too low on silicon, on average, and 0.5 eV too high on germanium. Barriers for holes were 0.7 eV too high on average, and Al₂O₃'s and HfO₂'s on silicon 0.9 to 2.3 eV too high. Nine of the alloy channels weren't compared, SiGe among them. The channel's gap, which the barrier for electrons subtracts, is unchecked, as are the density, the permittivity and the bonds.", "properties": {}}, "caveats": ["By our own rule, a cell is partly crystallised if its cations' strongest Bragg peak is over half a perfect crystal's. Glassy ones have 0.15 to 0.4 of it, and some lie between.", "The hybrid's gaps of these glasses can miss those of real films by about 2 eV either way. Silica's is 9.9 eV against a measured 8.9 (Afanas'ev and Stesmans, 2000)."], "quench_ps": 13.8, "partly_crystallised": false, "density_g_cm3": 6.773, "optical_permittivity_zz": 3.554, "gap_ev": {"r2scan": 4.284, "hse06": 5.36, "dielectric_dependent_pbe0": 6.425, "dielectric_dependent_pbe0_with_vibrations": 5.999}, "cations": {"Hf": {"anions_around": 5.5, "median_bond_angstrom": 2.052}, "Ta": {"anions_around": 5.458, "median_bond_angstrom": 1.936}}, "largest_force_left_ev_angstrom": 0.025, "structure_from_learned_potential": {"lattice_angstrom": [[11.709, 0.0, 0.0], [0.0, 11.709, 0.0], [0.0, 0.0, 11.709]], "sites_fractional": [["Hf", 0.0904, 0.1407, 0.1851], ["O", 0.8992, 0.5516, 0.4248], ["Ta", 0.8484, 0.5437, 0.0125], ["O", 0.4376, 0.5076, 0.3718], ["Ta", 0.3748, 0.2306, 0.1888], ["O", 0.1981, 0.5469, 0.1483], ["O", 0.3696, 0.3938, 0.209], ["Ta", 0.3234, 0.5558, 0.2495], ["O", 0.4115, 0.6554, 0.1725], ["O", 0.7622, 0.0784, 0.7954], ["O", 0.0023, 0.294, 0.8687], ["Ta", 0.879, 0.0295, 0.3785], ["O", 0.598, 0.9405, 0.9121], ["O", 0.8308, 0.326, 0.7242], ["O", 0.241, 0.5742, 0.8828], ["Ta", 0.3838, 0.4748, 0.8425], ["Ta", 0.509, 0.8648, 0.199], ["Ta", 0.1415, 0.7852, 0.3464], ["Hf", 0.2979, 0.9162, 0.7289], ["Hf", 0.9163, 0.8117, 0.1178], ["O", 0.8352, 0.6087, 0.8344], ["O", 0.8352, 0.6669, 0.1176], ["O", 0.8635, 0.4169, 0.1109], ["O", 0.3758, 0.1684, 0.0444], ["O", 0.2448, 0.7715, 0.0466], ["O", 0.8132, 0.282, 0.5027], ["O", 0.2435, 0.6624, 0.3478], ["O", 0.5365, 0.4037, 0.7847], ["O", 0.0322, 0.2584, 0.0901], ["Hf", 0.6976, 0.4904, 0.7881], ["O", 0.5525, 0.2729, 0.4195], ["O", 0.511, 0.163, 0.8557], ["Ta", 0.9966, 0.0121, 0.6262], ["Ta", 0.5761, 0.1314, 0.3448], ["O", 0.3693, 0.294, 0.6011], ["O", 0.4097, 0.1002, 0.2817], ["O", 0.4297, 0.8508, 0.3351], ["Ta", 0.195, 0.6005, 0.7075], ["Ta", 0.9057, 0.2991, 0.9964], ["O", 0.8348, 0.0409, 0.5496], ["Ta", 0.4712, 0.2511, 0.7238], ["O", 0.3604, 0.108, 0.7035], ["O", 0.1737, 0.9115, 0.862], ["Ta", 0.798, 0.4382, 0.4973], ["O", 0.8451, 0.7012, 0.5994], ["O", 0.3668, 0.9732, 0.8895], ["O", 0.5985, 0.983, 0.2392], ["O", 0.8315, 0.1612, 0.0051], ["O", 0.6258, 0.0997, 0.043], ["Ta", 0.2452, 0.9193, 0.9999], ["O", 0.2227, 0.2207, 0.2398], ["O", 0.2685, 0.1196, 0.4559], ["O", 0.9589, 0.1575, 0.6836], ["O", 0.3393, 0.3276, 0.8331], ["O", 0.7359, 0.8163, 0.7892], ["Ta", 0.9892, 0.6164, 0.5449], ["O", 0.9542, 0.8914, 0.721], ["O", 0.6066, 0.2163, 0.6519], ["O", 0.1457, 0.0091, 0.0916], ["Ta", 0.7419, 0.0319, 0.9446], ["Ta", 0.8746, 0.7439, 0.7459], ["O", 0.8333, 0.9204, 0.0115], ["O", 0.0567, 0.7688, 0.219], ["O", 0.946, 0.4584, 0.6022], ["O", 0.5095, 0.04, 0.4595], ["O", 0.5423, 0.2564, 0.2162], ["O", 0.3241, 0.9112, 0.5528], ["O", 0.026, 0.6651, 0.71], ["Ta", 0.5536, 0.6114, 0.0682], ["O", 0.1053, 0.4576, 0.7512], ["Ta", 0.4859, 0.0596, 0.9713], ["Hf", 0.7782, 0.1818, 0.6505], ["O", 0.6863, 0.4539, 0.3794], ["Ta", 0.5485, 0.4085, 0.3138], ["O", 0.2377, 0.7545, 0.7109], ["Ta", 0.2531, 0.1793, 0.6001], ["O", 0.0408, 0.7534, 0.4648], ["O", 0.7345, 0.1087, 0.3585], ["O", 0.7956, 0.4054, 0.9153], ["Ta", 0.0046, 0.3411, 0.712], ["O", 0.4111, 0.9395, 0.0905], ["O", 0.2177, 0.9246, 0.3336], ["Ta", 0.3577, 0.9793, 0.4194], ["O", 0.5966, 0.6312, 0.7704], ["O", 0.5841, 0.4935, 0.179], ["O", 0.3465, 0.5382, 0.6969], ["O", 0.4602, 0.8442, 0.7327], ["O", 0.125, 0.2731, 0.6178], ["O", 0.5056, 0.7341, 0.9576], ["O", 0.6771, 0.5711, 0.9759], ["Hf", 0.1399, 0.6329, 0.012], ["O", 0.6087, 0.7466, 0.1575], ["O", 0.4468, 0.513, 0.986], ["Ta", 0.5733, 0.7819, 0.8212], ["O", 0.9693, 0.134, 0.3015], ["O", 0.8751, 0.9125, 0.2734], ["O", 0.158, 0.0346, 0.6555], ["O", 0.0166, 0.9816, 0.4679], ["O", 0.0039, 0.5318, 0.9786], ["O", 0.0183, 0.7578, 0.9964], ["O", 0.7116, 0.4903, 0.618], ["O", 0.1473, 0.5729, 0.553]]}, "structure_after_r2scan": {"lattice_angstrom": [[11.6, 0.224, -0.007], [0.224, 11.329, -0.071], [-0.007, -0.071, 12.254]], "sites_fractional": [["Hf", 0.0947, 0.138, 0.2029], ["O", 0.9256, 0.5118, 0.4322], ["Ta", 0.8699, 0.5609, 0.9882], ["O", 0.4497, 0.5471, 0.3677], ["Ta", 0.3747, 0.2456, 0.1879], ["O", 0.2134, 0.5666, 0.1473], ["O", 0.3752, 0.4124, 0.2318], ["Ta", 0.3297, 0.5893, 0.2564], ["O", 0.4207, 0.6844, 0.1765], ["O", 0.7549, 0.0595, 0.7855], ["O", 0.0005, 0.2716, 0.8731], ["Ta", 0.8764, 0.0481, 0.3734], ["O", 0.5941, 0.9259, 0.9007], ["O", 0.8146, 0.3129, 0.7361], ["O", 0.2559, 0.5625, 0.8819], ["Ta", 0.4226, 0.487, 0.8416], ["Ta", 0.5123, 0.8661, 0.2077], ["Ta", 0.1216, 0.8181, 0.367], ["Hf", 0.2833, 0.9125, 0.7312], ["Hf", 0.926, 0.8386, 0.1176], ["O", 0.8305, 0.5961, 0.818], ["O", 0.8708, 0.6841, 0.0985], ["O", 0.9228, 0.4351, 0.0772], ["O", 0.3858, 0.181, 0.0479], ["O", 0.2776, 0.7682, 0.9968], ["O", 0.8063, 0.2761, 0.5161], ["O", 0.2382, 0.6933, 0.3446], ["O", 0.5574, 0.3755, 0.7879], ["O", 0.9876, 0.2066, 0.1021], ["Hf", 0.707, 0.4642, 0.7797], ["O", 0.537, 0.2912, 0.4164], ["O", 0.5069, 0.1373, 0.8555], ["Ta", 0.9894, 0.9944, 0.6115], ["Ta", 0.5692, 0.1428, 0.3427], ["O", 0.3615, 0.2874, 0.6174], ["O", 0.3995, 0.1175, 0.2824], ["O", 0.4332, 0.854, 0.3412], ["Ta", 0.1982, 0.5835, 0.723], ["Ta", 0.9027, 0.2888, 0.9911], ["O", 0.8351, 0.0378, 0.5361], ["Ta", 0.4646, 0.234, 0.7366], ["O", 0.3453, 0.0948, 0.7109], ["O", 0.1429, 0.9312, 0.8421], ["Ta", 0.796, 0.4352, 0.5017], ["O", 0.8444, 0.6762, 0.5796], ["O", 0.3409, 0.9696, 0.9006], ["O", 0.5976, 0.9898, 0.2539], ["O", 0.7912, 0.1765, 0.9784], ["O", 0.6137, 0.0745, 0.0436], ["Ta", 0.2006, 0.913, 0.9809], ["O", 0.2127, 0.2512, 0.2095], ["O", 0.2684, 0.1308, 0.4596], ["O", 0.9516, 0.1408, 0.6797], ["O", 0.3627, 0.3369, 0.8355], ["O", 0.7134, 0.7868, 0.7596], ["Ta", 0.0075, 0.5903, 0.5458], ["O", 0.9376, 0.8776, 0.7013], ["O", 0.5962, 0.1966, 0.6518], ["O", 0.154, 0.0149, 0.1002], ["Ta", 0.7296, 0.0279, 0.9325], ["Ta", 0.8635, 0.7259, 0.7188], ["O", 0.8383, 0.9251, 0.9962], ["O", 0.0404, 0.7962, 0.2451], ["O", 0.9357, 0.445, 0.6207], ["O", 0.5051, 0.0522, 0.4559], ["O", 0.5459, 0.2636, 0.2189], ["O", 0.3288, 0.9093, 0.5545], ["O", 0.0213, 0.6502, 0.7025], ["Ta", 0.565, 0.6176, 0.0729], ["O", 0.1008, 0.4405, 0.7655], ["Ta", 0.4693, 0.0465, 0.9794], ["Hf", 0.7666, 0.1676, 0.6531], ["O", 0.6909, 0.4585, 0.3836], ["Ta", 0.5487, 0.4243, 0.3154], ["O", 0.2229, 0.7465, 0.7174], ["Ta", 0.2492, 0.1744, 0.6026], ["O", 0.0555, 0.7295, 0.4806], ["O", 0.733, 0.1327, 0.3558], ["O", 0.7977, 0.4112, 0.9216], ["Ta", 0.9985, 0.3292, 0.7205], ["O", 0.4234, 0.9385, 0.0986], ["O", 0.2146, 0.9484, 0.3398], ["Ta", 0.359, 0.9798, 0.4269], ["O", 0.5658, 0.5945, 0.7991], ["O", 0.5926, 0.4984, 0.1818], ["O", 0.3548, 0.537, 0.7031], ["O", 0.4428, 0.8277, 0.7445], ["O", 0.1135, 0.2652, 0.6219], ["O", 0.505, 0.7341, 0.9644], ["O", 0.6995, 0.5994, 0.9948], ["Hf", 0.1681, 0.6395, 0.0088], ["O", 0.6243, 0.7547, 0.1588], ["O", 0.4625, 0.5124, 0.9911], ["Ta", 0.5618, 0.7701, 0.8273], ["O", 0.9868, 0.1505, 0.3333], ["O", 0.8727, 0.9513, 0.2513], ["O", 0.1494, 0.0185, 0.6355], ["O", 0.0096, 0.9482, 0.4526], ["O", 0.018, 0.5972, 0.9409], ["O", 0.0681, 0.8084, 0.0261], ["O", 0.7059, 0.4893, 0.6191], ["O", 0.1601, 0.5351, 0.573]]}, "run_times": ["r²SCAN and HSE06 on the channel's crystal in our DFT code (8 atoms): 26 s on 16 vCPUs (Intel Xeon).", "melt, quench and vibrations of the glass with PET-MAD, 6 runs (102 atoms): 1,448 to 2,273 s each on 4 vCPUs (AMD EPYC).", "r²SCAN relaxation of the glass in our DFT code, 6 runs (102 atoms): 154 to 651 s each on 16 vCPUs (AMD EPYC, Intel Xeon).", "levels of the glass in our DFT code, once with HSE06 and twice with dielectric-dependent PBE0, 6 runs (102 atoms): 283 to 591 s each on 16 vCPUs (AMD EPYC, Intel Xeon).", "melt and quench of the insulator on the channel with PET-MAD, 10 runs (206 atoms): 830 to 1,668 s each on 16 vCPUs (AMD EPYC, Intel Xeon).", "r²SCAN relaxation of the stack in our DFT code, 10 runs (206 atoms): 99 to 617 s each on 16 vCPUs (AMD EPYC, Intel Xeon)."]}